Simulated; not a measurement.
{"formula": "Ag2MgGeO4", "space_group": "I-4", "property": "self-trapping of a carrier as a small polaron", "of": {"carrier": "electron"}, "method": {"name": "r²SCAN supercell at one k-point, searched from several distortions in PBEsol, with the carrier's self-interaction avoided by taking its energy from an orbital of the distorted, neutral cell and its forces from a run with a twentieth of it", "program": "VASP 6.6.1, with our DFT code for the permittivities", "known_error": "In 34 cases in oxides and halides, of which only three were free holes, it agreed with measurement on whether a carrier traps itself."}, "notes": ["A starting distortion around a single atom was calculated for Ag, and for no other element.", "Only a few of the crystal's bonds and sites were distorted, so a trap elsewhere isn't ruled out.", "The remaining notes are on the crystal's structure and ground state.", "r²SCAN puts Cu's and Ag's filled d levels too high, so such a compound's gap is typically 0.8 to 1.5 eV too narrow, and can close."], "structure": {"cell": {"a": 5.054, "c": 8.599}, "sites": [["Ag", "2a", 0, 0, 0], ["Ag", "2c", 0, 0.5, 0.25], ["Mg", "2b", 0, 0, 0.5], ["Ge", "2d", 0, 0.5, 0.75], ["O", "8g", 0.1624, 0.2665, 0.6324]], "relaxed_in": "r²SCAN", "starting_structure": "a calculated one from the Alexandria database"}, "values": {"trapping_energy_eV": 0.0}, "ground_state": {"method": "r²SCAN", "program": "our DFT code", "energy_above_hull_meV_per_atom": 42, "magnetic_order": "none"}, "notes_on_the_results": {"notes": ["The supercell has 64 atoms, and its images lie 10.1 Å apart. In that cell, at one mean-value k-point, away from Γ, VASP relaxed three starting distortions with PBEsol, in which none bound the electron, and then the likeliest of them with r²SCAN. In r²SCAN, at that k-point, the undistorted cell's lowest empty orbital is 46% on O, 44% on Ag and 7% on Ge, counting only what lies within spheres about the atoms, which would miss much of it if it is s-like.", "No self-trapped electron was found. From the likeliest starting structure it spread too far to count as localised in both functionals, even when the forces that it exerts on the atoms were artificially increased. So the trapping energy is given as 0. A large polaron, wider than the cell, isn't ruled out."]}, "run_times": {"this_property": ["Our DFT code, r²SCAN single point (8 atoms, 75 k-points): 3 s on 4 vCPUs (AMD EPYC 9R05).", "Our DFT code, r²SCAN DFPT Γ-point phonons, permittivity and Born charges with their ground state (8 atoms, 6×6×6 k-mesh, further k-points of its own for the field's response): 1.9 min on 4 vCPUs (AMD EPYC 9R45)."]}}